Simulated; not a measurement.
{"formula": "CsNaGa2H8", "space_group": "R-3", "property": "orbital make-up of the electronic states", "method": {"name": "r²SCAN, with Löwdin's projections of the states", "program": "our DFT code", "known_error": "In our tests on 61 crystals, our DFT code and VASP agreed within 0.05 eV on a centre and 1 point on a share nine times in ten, but another choice of orbitals often changes a share by 10 to 60% of itself, and typically moves a centre by 0.1 eV, or by 0.3 for an early metal's d and 0.7 for a metal's p."}, "notes": ["Our DFT code projects the states on free atoms' orbitals, made orthogonal by Löwdin's method, and our own script averages over energy, so counts and shares are approximate.", "A shell's centre is the mean energy of the middle 80% of its filled states, over all its element's atoms, and its marks are the means around their 10% and 90% points. Its count includes its share of the bonds, so a formally empty shell has one too.", "Energies are from the valence-band top, and states are counted down to −12 eV, or −17 for Cs 5p, Ga 4s and Ga 4p. A shell may have gaps between its marks, so its centre is a mean and needn't be a level. Weight in a distant band can pull a mark far out, and the centre too.", "The shares of the highest filled and the lowest empty state are means over any states that are degenerate with them. Those within 0.3 eV can differ, since a flatter band nearby can outweigh that state.", "The empty d shell of Cs isn't projected on, so the other atoms' shares take in part of that weight.", "These states are calculated without spin–orbit coupling, which would split Cs 5p.", "The remaining notes are on the crystal's structure and ground state.", "The gap in r²SCAN is typically 20 to 30% too narrow, by our tests."], "caution": "Some of these results are doubtful; see the notes after them.", "structure": {"cell": {"a": 5.307, "c": 24.59}, "sites": [["Cs", "3a", 0, 0, 0], ["Na", "3b", 0, 0, 0.5], ["Ga", "6c", 0, 0, 0.2417], ["H", "6c", 0, 0, 0.3066], ["H", "18f", 0.0114, 0.2898, 0.2224]], "relaxed_in": "r²SCAN", "starting_structure": "a calculated one, made by putting other elements into a structure from the Materials Project or the Crystallography Open Database and relaxing it with the learned potential PET-OMat"}, "values": {"filled_shells": {"Cs 5p": {"electrons_per_atom": 6.0, "centre_eV": -6.31, "lower_mark_eV": -6.6, "upper_mark_eV": -5.4}, "Ga 4s": {"electrons_per_atom": 0.9, "centre_eV": -5.05, "lower_mark_eV": -6.1, "upper_mark_eV": -4.8}, "Ga 4p": {"electrons_per_atom": 2.1, "centre_eV": -0.6, "lower_mark_eV": -1.6, "upper_mark_eV": -0.1}, "H 1s": {"electrons_per_atom": 1.2, "centre_eV": -1.31, "lower_mark_eV": -5.3, "upper_mark_eV": -0.1}}, "shares_within_0.3_eV_of_the_valence_band_top_percent": {"H 1s": 65, "Ga 4p": 31, "the rest": 3}, "shares_within_0.3_eV_of_the_conduction_band_bottom_percent": {"Ga 4p": 41, "H 1s": 16, "Ga 4s": 2, "the rest": 40}, "shares_of_the_highest_filled_state_percent": {"H 1s": 70, "Ga 4p": 28, "the rest": 2}, "shares_of_the_lowest_empty_state_percent": {"Ga 4p": 44, "H 1s": 15, "Ga 4s": 1, "the rest": 41}}, "ground_state": {"method": "r²SCAN", "program": "our DFT code", "energy_above_hull_meV_per_atom": 5, "magnetic_order": "none"}, "notes_on_the_results": {"notes": ["The highest energy at which Cs 5p holds most of the states is −6.15 eV, and the next band begins 0.50 eV above that.", "The rest of the states lies in shells that aren't named, such as most elements' outer s, or in no orbital, as between the atoms. At the conduction-band bottom it is so large that the named shells are a poor description. Most metals' empty p shells aren't projected on, so their neighbours' counts and shares take in part of that weight."]}, "run_times": {"this_property": ["Our DFT code, r²SCAN single point with density of states (12 atoms, 6×6×6 k-mesh, 12×12×12 k-mesh for the density of states): 24 s on 16 vCPUs (Intel Xeon)."]}}